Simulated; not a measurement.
{"formula": "GeSe0.938Te0.062", "space_group": "Pnma", "property": "random alloy", "of": {"alloy": "GeSe1-xTex", "x": 0.062}, "method": {"name": "r²SCAN+rVV10 on a special quasirandom cell of 96 atoms, at 0 K and without the entropy of mixing; the gap is HSE06's without spin–orbit coupling, self-consistent on one k-point, plus what a dense mesh adds in the end members, and with degenerate band edges averaged", "program": "The DFT code, and icet 4.0 for the arrangement", "known_error": "In our tests on 150 semiconductors to which it gave 1 to 4 eV, HSE06 missed the measured gap by 0.3 eV on average, and was up to about 1 eV too narrow in ionic ones."}, "notes": ["A point with no name holds a band edge of an end member, and in the alloy may lie on a valley's slope.", "In our tests two codes' mixing energies differed by up to 1.3 meV per atom, which here would be 0.04 eV in the interaction parameter.", "The cell holds only 3 Te atoms, so it is a rough stand-in for a random alloy.", "The distances are means over each shared site's 3 nearest atoms.", "The formation energy is relative to diamond Ge, trigonal Se and trigonal Te.", "Coordinates of k are in the reciprocal axes of the conventional cell."], "structure": {"cell": {"a": 11.025, "b": 3.813, "c": 4.572}, "sites": [["Ge", "4c", 0.1245, 0.25, 0.1153], [{"Se": 0.938, "Te": 0.062}, "4c", 0.3517, 0.25, 0.9884]], "relaxed_in": "r²SCAN+rVV10", "starting_structure": "one between the relaxed GeSe and GeTe, both begun in the structure of GeSe, which is a measured one from the Crystallography Open Database"}, "values": {"band_gap_eV": 1.3, "band_gap_with_spin_orbit_eV": 1.28, "gap_type": "direct", "valence_top_at": "Γ", "conduction_bottom_at": "Γ", "gaps_to_the_conduction_edge_at_other_points_eV": {"near k = (0, 0.38, 0)": 1.41, "near k = (0, 0.31, 0.23)": 1.49, "zone-boundary point k = (0, 0.5, 0)": 1.62, "near k = (0, 0, 0.32)": 1.75, "near k = (0, 0, 0.47)": 1.76}, "bowing_at_this_x_eV": null, "end_members_gaps_in_this_structure_eV": {"GeSe": 1.36}, "mixing_energy_meV_per_atom": 4.4, "interaction_parameter_eV_per_shared_site": 0.149, "formation_energy_eV_per_atom": -0.197, "density_g_per_cm3": 5.34, "volume_Å3_per_atom": 24.03, "volume_above_vegards_law_percent": 0.8, "mean_nearest_neighbour_distances_Å": {"Ge–Se": 2.56, "Ge–Te": 2.74}}, "ground_state": {"method": "r²SCAN+rVV10", "program": "dft", "energy_above_hull_meV_per_atom": 34}, "notes_on_the_results": {"notes": ["The gap with spin–orbit coupling is HSE06's, less the 0.02 eV that the coupling takes from r²SCAN+rVV10's gap in this cell.", "The bowing has no value, since the end members' structures differ too much. Taken as they stand, the gaps would give 4.18 eV.", "That figure is of the gap at Γ, which is 1.36 eV in GeSe and 4.36 in GeTe.", "In the form that it relaxes to, GeTe has a gap of 0.60 eV.", "GeTe keeps this space group, but differs much from GeSe in its atoms' places or its cell's shape, and the mixing energy and Vegard's law are taken from that form.", "Among measured and predicted phases the hull is of GeSe (R-3m) and GeTe (R-3m), and lies 30 meV per atom below those end members.", "The structure is the supercell's average, in GeSe's symmetry, and the atoms lie up to 0.16 Å from its sites. A learned potential took the relaxation's first steps, and DFT finished it.", "The GeSe on the hull lies 29 meV per atom below a measured form, which is in space group Pnma (COD 1528768)."]}, "run_times": {"this_property": ["r²SCAN+rVV10 single point (8 atoms, 50 k-points, spin-polarised): 8 s on 4 vCPUs (AMD EPYC 9R45).", "r²SCAN+rVV10 relaxation, 2 runs (8 atoms, 9 steps): 18 s (50 k-points) and 29 s (210 k-points) on 4 vCPUs.", "r²SCAN+rVV10 single point with band energies, 2 runs (8 atoms, 60 k-points): 6 s (bands at 11 k-points) and 15 s (bands at 84 k-points) on 4 vCPUs (Intel Xeon).", "The learned potential PET-MAD, first guess at the structure, which DFT may not use (8 atoms): 18 s on 4 vCPUs (AMD EPYC).", "r²SCAN+rVV10 single point, 4 runs (8 atoms): from 9 s (50 k-points, spin-polarised) to 13 s (96 k-points) on 4 vCPUs (AMD EPYC), summing to 43 s.", "r²SCAN+rVV10 relaxation, 5 runs: from 9 s (8 atoms, 100 k-points, 8 steps) to 3.7 min (96 atoms, 2×2×2 k-mesh, 7 steps) on 16 vCPUs (AMD EPYC), summing to 4.5 min.", "r²SCAN+rVV10 relaxation, 2 runs (8 atoms): 17 s (50 k-points, 8 steps) and 30 s (40 k-points, 15 steps) on 4 vCPUs (AMD EPYC).", "r²SCAN+rVV10 single point with band energies, 2 runs: 10 s (8 atoms, 120 k-points, bands at 132 k-points) and 80 s (96 atoms, 1 k-point, bands at 7 k-points) on 16 vCPUs (AMD EPYC).", "r²SCAN+rVV10 single point with band energies, 7 runs (8 atoms): from 7 s (12 k-points, bands at 8 k-points) to 11 s (120 k-points, bands at 50 k-points) on 4 vCPUs (AMD EPYC), summing to 64 s.", "The learned potential PET-MAD, relaxations of the shaken end members, with the choice of their supercell (96 atoms): 56 s on 4 vCPUs (AMD EPYC).", "HSE06 single point with band energies, 4 runs (8 atoms, bands at 8 k-points): from 24 s to 30 s (both of those: 12 k-points) on 16 vCPUs (AMD EPYC), summing to 1.7 min.", "icet and the learned potential PET-MAD, search for a special quasirandom structure, and its relaxation to start DFT from (96 atoms): 65 s on 4 vCPUs (AMD EPYC).", "r²SCAN+rVV10+SOC single point with band energies, 2 runs (8 atoms, 12 k-points, bands at 8 k-points): 14 to 15 s each on 4 vCPUs (AMD EPYC).", "r²SCAN+rVV10+SOC single point with band energies (96 atoms, 1 k-point, bands at 1 k-point): 1.9 min on 16 vCPUs (AMD EPYC).", "HSE06 single point with unfolded bands (96 atoms, 1 k-point, bands at 6 k-points): 1.7 h on 32 vCPUs (AMD EPYC).", "Together these used 59 vCPU-hours.", "Its runs, timed or not, include those on its pure end members."]}}